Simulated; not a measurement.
{"formula": "La2CuTiO6", "space_group": "P2_1/c", "property": "dielectric response", "method": {"name": "r²SCAN finite displacements for the vibrations and the Born charges, by forces and Berry phases, and HSE06 perturbation theory for the electronic permittivity, at 0 K, in its magnetic order and averaged over that order's domains", "program": "dft", "known_error": "In our tests of this method on magnetic insulators in which HSE06 gave a value, most of them with a U, the electronic permittivity was typically 5% from the measured one (12 crystals, whose mean errors reached 10%), and the static one typically 7% (15, many measured at room temperature, whose mean errors reached 21%)."}, "notes": ["Perturbation theory here doesn't take r²SCAN with spin, so the electronic permittivity is HSE06's, on the same structure.", "The indices and the reflectance, at normal incidence, hold well below the gap and above the vibrations, and the polarisability is by Clausius and Mossotti's relation. A single permittivity is a mean over directions, and the single index and the reflectance follow from the mean electronic permittivity. The principal indices are listed lowest first, and the birefringence is their spread.", "Tensors have x along a and y in the plane of a and b, and a Born tensor is that of the atom at its site's listed position, with a row for each direction of the field. An element's sites are numbered in the structure's order.", "The listed frequencies are harmonic, at Γ and transverse, with each degenerate set given once. Stability away from Γ wasn't calculated.", "The remaining notes are on the crystal's structure and ground state.", "r²SCAN can choose the wrong magnetic order, or give one to a crystal that really has none."], "caution": "Some of these results are doubtful; see the notes after them.", "values": {"static_permittivity": 35.4, "electronic_permittivity": 4.94, "ionic_permittivity": 30.5, "refractive_index": 2.22, "principal_refractive_indices": [2.206, 2.213, 2.25], "birefringence": 0.044, "reflectance_below_the_gap": 0.144, "electronic_polarisability_Å3_per_formula_unit": 16.7, "static_permittivity_tensor": [[38.1, 0, 2.3], [0, 36.9, 0], [2.3, 0, 31.3]], "electronic_permittivity_tensor": [[4.94, 0, -0.09], [0, 4.9, 0], [-0.09, 0, 4.99]], "born_charges_e": [{"site": "La", "mean": 4.3, "tensor": [[4.42, -0.39, -0.19], [-0.24, 4.27, 0.05], [-0.04, 0.07, 4.19]]}, {"site": "Cu", "mean": 2.33, "tensor": [[2.21, -0.09, 0.09], [0.09, 2.27, 0.08], [-0.18, 0.03, 2.5]]}, {"site": "Ti", "mean": 5.85, "tensor": [[5.82, -0.07, -0.1], [-0.25, 5.79, -0.15], [0.04, -0.18, 5.93]]}, {"site": "O1", "mean": -2.71, "tensor": [[-2.37, -0.2, -0.25], [-0.2, -2.03, 0.08], [-0.34, 0.16, -3.73]]}, {"site": "O2", "mean": -2.82, "tensor": [[-3.37, 0.5, 0.18], [0.49, -2.77, -0.07], [0.21, -0.02, -2.33]]}, {"site": "O3", "mean": -2.85, "tensor": [[-2.69, -0.6, 0.26], [-0.57, -3.5, 0.35], [0.23, 0.36, -2.35]]}], "infrared_active_frequencies_cm-1": [83, 88, 89, 140, 151, 156, 159, 166, 175, 181, 186, 204, 206, 252, 271, 274, 280, 300, 315, 331, 331, 348, 350, 370, 412, 439, 470, 477, 486, 506, 514, 525, 537], "permittivity_that_each_adds": [0.16, 0.08, 0.82, 2.53, 0.82, 2.03, 0.05, 1.71, 1.34, 5.55, 5.98, 0.53, 0.23, 0.1, 2.49, 0.02, 0.16, 0.18, 0.18, 0.02, 1.29, 1.08, 1.2, 0.94, 0.19, 0.0, 0.01, 0.01, 0.28, 0.0, 0.19, 0.0, 0.35], "other_optical_frequencies_cm-1": [95, 100, 127, 141, 149, 154, 181, 190, 192, 250, 297, 298, 335, 340, 341, 364, 419, 423, 433, 489, 499, 616, 666, 691], "highest_polar_longitudinal_frequency_cm-1": 699}, "structure": {"cell": {"a": 5.614, "b": 5.741, "c": 9.453, "beta": 126.06}, "sites": [["La", "4e", 0.257, 0.0464, 0.7497], ["Cu", "2a", 0, 0, 0], ["Ti", "2d", 0.5, 0, 0.5], ["O", "4e", 0.1703, 0.0212, 0.2482], ["O", "4e", 0.262, 0.6917, 0.0413], ["O", "4e", 0.3492, 0.2199, 0.0423]], "relaxed_in": "r²SCAN", "starting_structure": "a calculated one from the Materials Project"}, "ground_state": {"method": "r²SCAN", "program": "dft", "energy_above_hull_meV_per_atom": 29, "magnetic_order": "antiferromagnetic"}, "notes_on_the_results": {"notes": ["Of the 30.5 that the ions add to the mean permittivity, 5.98 comes from the vibration at 186 cm⁻¹ (kinetic energy 71% O and 15% Cu), 5.55 from that at 181 cm⁻¹ (48% O and 47% Cu) and 2.53 from that at 140 cm⁻¹ (52% Cu, 25% La and 19% O). The lowest vibration that adds 0.1 or more is at 83 cm⁻¹ (83% La), and adds 0.16. The polar vibrations' mean frequency, weighted by what each adds and taken over inverse squares, is 180 cm⁻¹.", "The lowest optical vibration's kinetic energy is 83% La, and the highest one's 100% O.", "Where the gap without exact exchange is narrow or closed, as it is here, HSE06's electronic permittivity can be far off.", "The structure's symmetry forbids piezoelectricity.", "For comparison, the crystal was relaxed again and calculated wholly in PBEsol, with a U of 7 eV on Cu. Its volume there is 1.3% smaller. Its gap on the k-mesh is then 1.45 eV. That gives a mean electronic permittivity of 6.21 and a static one of 36.7, with the lowest vibration at 83 cm⁻¹. That relaxation, and any run in PBEsol with phonons or Berry phases, count in this record's times, but not in its values.", "The remaining notes are on the crystal's structure and ground state.", "In rougher runs, whose k-points may differ, another magnetic order lies only 0.2 meV per Cu above the one that is given, and has a gap in r²SCAN that is about 0.3 eV wider.", "Without a U, the gap in r²SCAN of a compound with moments on an open d shell can be several times too narrow."]}, "run_times": {"this_property": ["r²SCAN finite-difference Γ-point phonons with their ground state (40 atoms, 50 k-points, spin-polarised): 35 min on 16 vCPUs (Intel Xeon).", "r²SCAN single point with Berry-phase polarisation, 61 runs (40 atoms, 147 k-points, spin-polarised): 64 s to 11 min each on 16 vCPUs, summing to 3.5 h.", "HSE06 single point (40 atoms, 18 k-points, spin-polarised): 2.2 min on 16 vCPUs (Intel Xeon).", "HSE06 DFPT permittivity and Born charges with their ground state (40 atoms, 18 k-points, further k-points of its own for the field's response, spin-polarised): 9.4 min on 32 vCPUs (AMD EPYC).", "PBEsol+U single point, 2 runs (40 atoms, 18 k-points, spin-polarised): 30 to 43 s each on 4 vCPUs (AMD EPYC).", "PBEsol+U single point (40 atoms, 80 k-points, spin-polarised): 42 s on 16 vCPUs (AMD EPYC).", "PBEsol+U search for the lowest filling of the orbitals (40 atoms, 9 k-points, spin-polarised, light settings): 3.6 min on 4 vCPUs (AMD EPYC).", "PBEsol+U relaxation (40 atoms, 18 k-points, spin-polarised, 8 steps): 38 s on 16 vCPUs (AMD EPYC).", "PBEsol+U single point with band energies, 3 runs (40 atoms, 80 k-points, spin-polarised): from 42 s (bands at 15 k-points) to 76 s (bands at 38 k-points) on 16 vCPUs (AMD EPYC), summing to 3.2 min.", "PBEsol+U DFPT Γ-point phonons, permittivity and Born charges with their ground state (40 atoms, 32 k-points, further k-points of its own for the field's response, spin-polarised): 11 min on 16 vCPUs (Intel Xeon).", "Together these used 75 vCPU-hours."]}}